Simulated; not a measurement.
{"formula": "Sr2TeS", "space_group": "R-3m", "property": "orbital make-up of the electronic states", "method": {"name": "r²SCAN+rVV10, with Löwdin's projections of the states", "program": "our DFT code", "known_error": "In our tests on 61 crystals, our DFT code and VASP agreed within 0.05 eV on a centre and 1 point on a share nine times in ten, but another choice of orbitals often changes a share by 10 to 60% of itself, and typically moves a centre by 0.1 eV, or by 0.3 for an early metal's d and 0.7 for a metal's p."}, "notes": ["Our DFT code projects the states on free atoms' orbitals, made orthogonal by Löwdin's method, and our own script averages over energy, so counts and shares are approximate.", "A shell's centre is the mean energy of the middle 80% of its filled states, over all its element's atoms, and its marks are the means around their 10% and 90% points. Its count includes its share of the bonds, so a formally empty shell has one too.", "Energies are from the valence-band top, and states are counted down to −17 eV. A shell may have gaps between its marks, so its centre is a mean and needn't be a level. Weight in a distant band can pull a mark far out, and the centre too.", "The shares of the highest filled and the lowest empty state are means over any states that are degenerate with them. Those within 0.3 eV can differ, since a flatter band nearby can outweigh that state.", "The rest of the states lies in shells that aren't named, such as most elements' outer s, or in no orbital, as between the atoms. Most metals' empty p shells aren't projected on, so their neighbours' counts and shares take in part of that weight.", "The empty d shell of Sr is projected on for the shares, and not for the counts.", "The d shell of Sr is wide enough to take in part of the neighbours' states, so its weight in the filled states can be too high.", "These states are calculated without spin–orbit coupling, which would split Te 5p.", "The remaining notes are on the crystal's structure and ground state.", "The gap in r²SCAN+rVV10 is typically 20 to 30% too narrow, by our tests.", "With spin–orbit coupling a gap in r²SCAN+rVV10 is usually too narrow, so it needn't be nearer the real one than the gap without."], "values": {"filled_shells": {"Te 5s": {"electrons_per_atom": 1.8, "centre_eV": -9.71, "lower_mark_eV": -9.9, "upper_mark_eV": -9.6}, "Te 5p": {"electrons_per_atom": 5.4, "centre_eV": -1.26, "lower_mark_eV": -2.4, "upper_mark_eV": -0.5}, "S 3p": {"electrons_per_atom": 5.4, "centre_eV": -2.06, "lower_mark_eV": -2.7, "upper_mark_eV": -1.3}}, "shares_within_0.3_eV_of_the_valence_band_top_percent": {"Te 5p": 79, "Sr 4d": 13, "S 3p": 7, "the rest": 1}, "shares_within_0.3_eV_of_the_conduction_band_bottom_percent": {"Sr 4d": 94, "Te 5p": 1, "S 3p": 1, "the rest": 3}, "shares_of_the_highest_filled_state_percent": {"Te 5p": 80, "S 3p": 13, "Sr 4d": 6, "the rest": 1}, "shares_of_the_lowest_empty_state_percent": {"Sr 4d": 97, "the rest": 3}}, "structure": {"cell": {"a": 4.47, "c": 22.08}, "sites": [["Sr", "6c", 0, 0, 0.2421], ["Te", "3a", 0, 0, 0], ["S", "3b", 0, 0, 0.5]], "relaxed_in": "r²SCAN+rVV10", "starting_structure": "a calculated one from the Alexandria database"}, "ground_state": {"method": "r²SCAN+rVV10", "program": "our DFT code", "energy_above_hull_meV_per_atom": 42, "magnetic_order": "none"}, "run_times": {"this_property": ["Our DFT code, r²SCAN+rVV10 single point with density of states, 2 runs (4 atoms, 7×7×7 k-mesh, 15×15×15 k-mesh for the density of states): 23 s each on 16 vCPUs (Intel Xeon).", "Of these, the runs added for the analysis of the shells (methods run: r²SCAN+rVV10) used 6.1 vCPU-minutes.", "Of these, the runs added for the analysis of the band edges (methods run: r²SCAN+rVV10) used 6.1 vCPU-minutes.", "A calculation may also rest on runs that weren't added for it."]}}